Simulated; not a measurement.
{"formula": "Sr3RuO6", "space_group": "R-3", "property": "magnetic ground state among collinear orders", "method": {"name": "r²SCAN", "program": "dft", "known_error": "On oxides and halides that come out as metals without a U in our tests, it told rightly whether a magnet has a net moment or is an antiferromagnet in 25 of 44, and gave moments to 32 of 38 that have no magnetic order. Its competing phases and elements may have used one too. Put on one zero, their energies agreed within 0.13 meV per atom in nine of ten, but about one magnetic run in fifty ended in another state."}, "notes": ["The moments are spins alone, and a site's is that within a sphere whose radius is about 0.4 of its atom's shortest bond. That holds only a third to three quarters of a 4d or 5d ion's spin.", "A label such as Ru1 counts that element's sites, in the structure's order.", "The polarisation is averaged over about 0.1 eV.", "Without a U, r²SCAN can turn an insulating oxide or halide with moments into a metal.", "r²SCAN can give a metal moments that are too large, or that the real one lacks, and can choose the wrong order."], "caution": "Some of these results are doubtful; see the notes after them.", "structure": {"cell": {"a": 9.814, "c": 11.336}, "sites": [["Sr", "18f", 0.0414, 0.2696, 0.2021], ["Ru", "3a", 0, 0, 0], ["Ru", "3b", 0, 0, 0.5], ["O", "18f", 0.0256, 0.1755, 0.4061], ["O", "18f", 0.0266, 0.1728, 0.9018]], "relaxed_in": "r²SCAN", "starting_structure": "a calculated one from the Alexandria database"}, "values": {"magnetic_order": "ferromagnetic", "kind_of_order_is_decided_in_this_method": true, "net_moment_μB_per_formula_unit": 2.0, "magnetisation_T": 0.15, "site_moments_μB": {"Ru1": 1.18, "Ru2": 1.05, "O1": 0.06, "O2": 0.07}, "spin_polarisation_at_fermi_level_percent": 100, "whole_band_gap_of_the_insulating_spin_eV": 1.57, "list_of_orders": [{"order": "parallel spins", "energy_meV_per_magnetic_atom": 0}, {"order": "spins opposed in half of the Ru1–Ru2 pairs at 5.67 Å, 1/6 at 5.97 Å and 1/3 of the Ru1–Ru1 pairs at 6.81 Å", "energy_meV_per_magnetic_atom": 9.2}, {"order": "spins opposed in all of the Ru1–Ru2 pairs at 5.67 Å, 1/3 at 5.97 Å and 2/3 of the Ru1–Ru1 pairs at 6.81 Å", "energy_meV_per_magnetic_atom": 19.9}]}, "ground_state": {"method": "r²SCAN", "program": "dft", "energy_above_hull_meV_per_atom": 49}, "notes_on_the_results": {"notes": ["By their coarse meshes of k-points, the list's energies can be several meV off.", "The crystal lies 49 meV per atom above another structure of this formula, one built by analogy with a form of Sr₃WO₆, in space group P1.", "This is the lowest state found from 11 collinear starts. The list's distances and energies, per Ru, are from rougher runs with fewer k-points, on the structure relaxed from parallel spins. With the two compared states relaxed and with the full k-points, the best other state of short period lies 7.2 meV per Ru higher. An order that turns over less often, as with two layers up and two down, lies closer to parallel spins, at +6.4 meV per Ru with the full k-points, but isn't counted as the best other state. The list leaves out further states, from +24 up.", "The Ru ions lie on a symmetry axis and, by a rough count from the net moment, may have their d level partly filled. Uniform strains that split it led to no clearly lower state, but no run started from a Jahn–Teller distortion that alternates from ion to ion. So r²SCAN could have missed a gap that needs such a distortion, or an order of the orbitals or charges.", "It is a half-metal, with its gap in the minority spin.", "The ground state leaves out spin–orbit coupling, which is strong on Ru, and can change or remove the moments, and with them the order and any gap."]}}